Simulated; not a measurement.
{"step": "MoO2* → MoO* + O*", "face": "Mo₃Si(110)", "about": "Part of a network of reactions for the thermal atomic layer deposition of Mo3Si on itself. The slab was cut from the crystal at rev-vdW-DF2's lattice (a = 4.891 Å), and is 6.7 Å thick, with its lowest 44% of atoms held and Si outermost. In rev-vdW-DF2 it had the lowest surface energy of 15 endings of 5 low-index faces that aren't polar, each in its smallest cell, at chemical potentials midway between those of the film's equilibria with its two neighbouring solids. In rev-vdW-DF2's tests of this slab with Cl, CO and an adatom, a finer k-mesh than the energies' moved an energy of adsorption by up to 0.008 eV (0.5%), a wider cell (where the site was the same) by 0.005 eV (0.3%), and more held layers by 0.05 eV (3.1%), where the percentages are of those energies' mean size.", "method": "Plane-wave PAW DFT in our DFT code. rev-vdW-DF2 made the structures and vibrations, from starts that learned potentials proposed, and r²SCAN+rVV10, optB88-vdW and RPBE are single points on those structures. optB88-vdW is close kin to rev-vdW-DF2, so their agreement shows little, and RPBE has no dispersion, so it binds large fragments too weakly. A star marks what is adsorbed. Each fragment is alone in its cell on a clean face, where a film that grows is crowded and rough. Energies are electronic, with no zero-point energy unless they say so. The slab is Mo48Si24, with its lowest 32 atoms held, in a cell of 1.35 nm² by 22.5 Å, with a dipole correction. Its k-mesh is 2×2 shifted for structures and 3×3 shifted for energies, which are extrapolated from a Gaussian smearing of 0.2 eV. Each energy had a search for lower electronic states. rev-vdW-DF2's also tested for a magnet, and the other methods have spin only where it found one. Wavenumbers are with the slab held still, so by the reduced mass the stretch of a bond to one of its atoms is too low, by up to about half where that atom is much the lighter. Reactants and products are each at their lowest found, and apart, from runs that aren't among those timed here. Atoms count as bonded within 1.22 times the sum of their covalent radii plus 0.1 Å, and hollows of different stacking aren't told apart.", "search": "The learned potential PET-MAD began 18 scans and 40 guesses with the bonds half made, and refined the lowest, which it also tried at 24 other places. Another learned potential climbed from 32 copies of the lowest tops. DFT tried 4 of the lowest paths, and a lower one may exist. Moves between sites and conformers are taken to be faster than the step. One calculator jumped between all these structures, which is the likely cause of any warning on its trajectory's energy.", "known_errors": ["Against 15 barriers of small molecules on Ru, Rh, Ir and NiAl, derived from measurements (three are those of functionals that match molecular beams, one of them RPBE), the mean absolute error was 0.41 eV (46% of the mean size) in rev-vdW-DF2, 0.50 (55%) in r²SCAN+rVV10, 0.35 (39%) in optB88-vdW and 0.16 (18%) in RPBE. On average rev-vdW-DF2 put the 7 from the gas 0.56 eV (77%) too low, the 5 splittings on the surface 0.29 eV (31%) too low and the 3 recombinations 0.28 eV (22%) too high. In rev-vdW-DF2, 29 differences between them of over 0.2 eV (0.87 on average) were 58% off, and 86% had the right sign. So rev-vdW-DF2 missed our pass mark (0.2 eV and 25%, with differences under 50% off and 85% right in sign). RPBE met it. Trends between faces are barely tested. No measured case had a halogen, a precursor or a large ligand, or was on Mo or a silicide.", "In all 26 whole reactions that were checked against tabulated enthalpies (of metal halides, carbonyls and RuO₄), all four methods put the way from the gaseous precursor to the film too far uphill, by a mean 1.6 to 1.9 eV a molecule (47% to 57% of the mean size). Their spread doesn't show this error, and how it's shared among the steps is unknown.", "A random 162 steps were searched again on PET-MAD alone, about three times as hard and from another seed. In rev-vdW-DF2 its top was over 0.1 eV lower (about 14% of a typical barrier) in 24, and that much higher in 11. Only 10 of the lower ones were converged saddles that lead to the products, and those were at most 0.5 eV lower.", "As a test of the program alone, VASP made r²SCAN+rVV10 single points on the same structures for 1099 steps of smaller fragments without spin. Its barriers differed from our DFT code's by a mean 0.004 eV (0.6% of their mean size), and by at most 0.03."], "outcome": "The top is a saddle that was converged on DFT's forces, with a negative curvature along its mode. DFT relaxations from its two sides gave the structures before and after it. Those could stop at 0.05 eV/Å, so either may be a shelf and no true minimum.", "top_above_the_reactants_eV": {"rev-vdW-DF2": 1.22, "r²SCAN+rVV10": 1.28, "optB88-vdW": 1.21, "RPBE": 1.32, "range": "0.11 eV, 9% of their mean size (0.07 eV without RPBE)"}, "reaction_energy_eV": {"rev-vdW-DF2": 0.81, "r²SCAN+rVV10": 0.9, "optB88-vdW": 0.82, "RPBE": 0.94, "range": "0.13 eV, 15% of their mean size (0.09 eV without RPBE)", "signs": "agree"}, "rates": {"about": "By transition-state theory, at kT/h over the highest in free energy of the top and the two sides, with no tunnelling, diffusion or count of equivalent paths. Where two fragments meet, a constant is per site, and is to be multiplied by both coverages. The adsorbate's atoms vibrate harmonically on a rigid slab, with imaginary modes and those under 50 cm⁻¹ raised to that, which understates the entropy of what is loosely bound.", "°C": [200, 300, 400], "forward": {"rev-vdW-DF2_zero_point_change_to_the_top_eV": -0.02, "rev-vdW-DF2_prefactor_over_the_top_at_300_°C_per_s": "7.1e+12", "log10_rate_constant_per_s": {"rev-vdW-DF2": [0.1, 2.4, 3.9], "r²SCAN+rVV10": [-0.5, 1.8, 3.5], "optB88-vdW": [0.2, 2.4, 4.0], "RPBE": [-1.0, 1.4, 3.1], "range": [1.2, 1.0, 0.9], "range_without_RPBE": [0.7, 0.6, 0.5]}}, "backward": {"rev-vdW-DF2_zero_point_change_to_the_top_eV": -0.02, "rev-vdW-DF2_prefactor_over_the_top_at_300_°C_per_s": "5.9e+12", "log10_rate_constant_per_s": {"rev-vdW-DF2": [8.6, 9.4, 9.9], "r²SCAN+rVV10": [8.9, 9.6, 10.1], "optB88-vdW": [8.7, 9.4, 10.0], "RPBE": [8.9, 9.6, 10.1], "range": [0.3, 0.2, 0.2], "range_without_RPBE": [0.3, 0.2, 0.2]}}}, "in_rev-vdW-DF2": {"apart": {"MoO2*": "Mo to 3 Mo and 3 Si; O to 1 Si (×2)", "MoO*": "Mo to 3 Mo and 3 Si; O to 1 Si", "O*": "O to 2 Mo and 1 Si"}, "along_the_path": {"before": {"eV_against_the_top_on_the_structures_mesh": -0.56, "parting_Mo1–O3_Å": 1.9, "bonded": "Mo to 3 Mo and 3 Si; O to 1 Si (×2)"}, "top": {"eV_against_the_top_on_the_structures_mesh": 0.0, "parting_Mo1–O3_Å": 2.89, "bonded": "Mo to 3 Mo and 3 Si; O to 1 Si; O to 1 Mo and 1 Si"}, "after": {"eV_against_the_top_on_the_structures_mesh": -0.37, "parting_Mo1–O3_Å": 3.73, "bonded": "Mo to 3 Mo and 3 Si; O to 1 Si; O to 2 Mo and 1 Si"}}, "at_the_top": {"bonds_to_the_slab_Å": {"Mo1–Mo(s)": [2.43, 2.79, 2.92], "Mo1–Si(s)": [2.56, 2.73, 2.79], "O2–Si(s)": [1.72], "O3–Si(s)": [1.7], "O3–Mo(s)": [2.02]}, "own_bonds_Å": {"Mo1–O2": 1.92}, "bader_charge_e": -1.98, "bader_charges_e": {"Mo1": 0.64, "O2": -1.29, "O3": -1.33}, "work_function_eV": {"clean": 4.7, "with_it": 4.92}, "d_band_centre_of_the_bonded_atoms_when_clean_eV": -0.34, "largest_move_of_a_slab_atom_Å": 0.21, "wavenumbers_cm-1": "52i 110 138 181 219 333 477 582 598", "structure_Å": "Mo1 0.00 0.00 0.89; O2 1.09 -1.38 1.64; O3 0.30 2.87 1.08; Mo(s) -0.70 1.29 -1.64; Mo(s) 1.32 -0.14 -1.56; Mo(s) -1.17 -1.45 -0.68; Si(s) 1.40 2.00 0.12; Si(s) 1.30 -2.30 0.20; Si(s) -2.63 0.54 0.13; Mo(s) -0.30 4.00 -0.48"}}, "run_times": ["a search for a fragment's poses with the learned potential PET-MAD (75 atoms): 308 s on 16 vCPUs (AMD EPYC).", "a search for a step's saddles with the learned potential PET-MAD (75 atoms): 726 s on 16 vCPUs (AMD EPYC).", "rev-vdW-DF2 search for a saddle and its ends in our DFT code, with the learned potential PET-MAD choosing the steps, 2 runs (75 atoms): 585 to 1,010 s each on 16 vCPUs (AMD EPYC).", "rev-vdW-DF2 relaxation of a slab in our DFT code (72 atoms): 31 s on 16 vCPUs (AMD EPYC).", "rev-vdW-DF2 single point on a slab in our DFT code, with a search for lower electronic states, 3 runs (72 to 75 atoms): 19 to 344 s each on 16 vCPUs (AMD EPYC).", "r²SCAN+rVV10 single point on a slab in our DFT code, with a search for lower electronic states, 2 runs (72 to 75 atoms): 95 to 184 s each on 16 vCPUs (AMD EPYC).", "optB88-vdW single point on a slab in our DFT code, with a search for lower electronic states, 2 runs (72 to 75 atoms): 30 to 72 s each on 16 vCPUs (AMD EPYC).", "RPBE single point on a slab in our DFT code, with a search for lower electronic states, 2 runs (72 to 75 atoms): 39 to 53 s each on 16 vCPUs (AMD EPYC).", "searches for saddles and their ends with a learned potential, and not DFT (75 atoms): 12 s on one shared H100.", "rev-vdW-DF2 force constants of an adsorbate by finite differences in our DFT code (75 atoms): 346 s on 16 vCPUs (AMD EPYC)."]}